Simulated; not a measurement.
{"molecule": "BH3(NMe3)", "what": "How trihydrido(trimethylamine)boron ionises, takes up an electron and breaks into ions, in the gas", "formula": "C3H12BN", "ligands": {"NMe3": "trimethylamine"}, "about": "Each species is calculated as one molecule in vacuum, in its lowest form found. Molecules are chosen to fill series, and some have never been made.", "series": ["The ions of MH3(NMe3), in the gas", "The ions of B(NMe3)X3, in the gas", "The ions of BH3L (L neutral), in the gas", "The ions of BHₙ(NMe3), in the gas", "Ions by the loss of H from MH3(NMe3), in the gas", "Ions by the loss of X from B(NMe3)X3, in the gas", "Ions by the loss of H from BH3L (L neutral), in the gas", "Ions by the loss of H from BHₙ(NMe3), in the gas", "Ions by the loss of NMe3 from MH3(NMe3), in the gas", "Ions by the loss of NMe3 from B(NMe3)X3, in the gas", "Ions by the loss of L from BH3L (L neutral), in the gas", "Ions by the loss of NMe3 from BHₙ(NMe3), in the gas"], "method": {"program": "PySCF 2.15.1, with density fitting. Our own code converges most of its orbitals, by direct minimisation, moves the atoms, and does some of its sums in a faster order.", "structures": "Relaxed in ωB97X-D3(BJ) and def2-TZVP (def2-SVP on C and H past 12 atoms), with core potentials beyond Kr, and with diffuse s and p functions for an anion. Differences of its forces gave the harmonic vibrations. Hirshfeld's charges and spins rest on spherical, spin-restricted Hartree–Fock atoms in their ground configurations, with fractional fillings.", "search": "A neutral's shapes, conformers and spins were searched with the learned potential OrbMol-v2, and then with DFT. Each ion was relaxed in its likely spins, first in def2-SVP, from the neutral's structure, from forms that the potential proposed and, with up to 8 atoms, from stretched and bent ones. It's the lowest form that any start reached, even if its bonds changed. Other isomers weren't searched for, and may lie lower.", "energies": "Differences of single points on those structures, with all electrons and scalar relativity (X2C), in x2c-TZVPPall with diffuse s, p and d functions (on H, x2c-TZVPall with a diffuse s). Each electronic state is the lowest found in ωB97X-D3(BJ), and the other methods start from it. Open shells are unrestricted, and so is a singlet where that was found to lower it. The main method is ωB97M-V, whose VV10 term is added after convergence, and B2GP-PLYP is a double hybrid. Each species has the spin that is lowest in ωB97M-V, unless all three other functionals put another lower. PBE0, and r²SCAN more so, tend to spread a hole or an extra electron too widely, which makes such ions too stable. An anion counts only if it holds its electron, in ωB97M-V and at its own structure, since the energy of one that doesn't depends on the basis.", "CCSD(T)": "On BHandHLYP's determinant of the same state, in x2c-QZVPPall with diffuse s to f functions (on H, x2c-TZVPPall with diffuse s and p). The empty orbitals are cut to the natural ones with fillings over about 10⁻⁴, and MP2 adds the rest. The valence is correlated, with the outer core of groups 1 to 12 and the filled d shell of groups 13 and 14. It isn't extrapolated to a complete basis.", "shared_terms": "Every method's value includes the same spin–orbit shift, from two-component X2C with Boettger's screening, in a split-valence basis, with 30% exact and 70% non-collinear Slater exchange, whose spin part is scaled where a transition metal's spin would otherwise change. In tests that scaling itself lowered a state by up to 0.14 eV (2% of an ionisation energy), and which states had it isn't recorded. The shift can also miss much of a degenerate level's lowering, which matters most in small radicals of heavy metals. Adiabatic values and thresholds are for 0 K, with the same unscaled zero-point energies. Vertical ones have none. An affinity is positive where the anion lies below the neutral.", "neutrals_whose_search_was_refined_in_PBE0-D3(BJ)_in_dft": ["BH3(NMe3)", "BH3", "NMe3"]}, "checks_against_measurements": ["On 58 measured vertical ionisation energies of main-group molecules (all closed-shell, and mostly halides, hydrides and organics), ωB97M-V is off by a mean of 0.14 eV (1.3%), which passes the limit of 3% that was set beforehand, as do its trends. It had no case like this one, so this counts as unchecked.", "On 34 measured adiabatic ionisation energies of main-group molecules (mostly small hydrides, halides and alkyls, and none of Ga, In, Sn or Zn), ωB97M-V is off by a mean of 0.16 eV (1.6%), which passes the limit of 3% that was set beforehand, as do its trends. It had no case like this one, so this counts as unchecked.", "On 16 measured thresholds of dissociative ionisation (of halomethanes, three hydrides and three carbonyls), ωB97M-V is off by a mean of 0.25 eV (2.1%), which passes the limit of 3% that was set beforehand, as do its trends. It had no case like this one, so this counts as unchecked.", "Vertical affinities and the other thresholds have no check of their own."], "check_of_the_search": "120 of these molecules, of up to 25 atoms, were drawn at random and calculated again from other starts, with twice the search. Of 63 main-group ones, 59 kept their ionisation energies and adiabatic affinity within 0.05 eV (about 0.5% of an ionisation energy), and in 1 a value changed by over 0.2 eV or only one search found the ion. Of 57 with a transition metal, 54 kept their ionisation energies and adiabatic affinity within 0.05 eV (about 0.5% of an ionisation energy), and in none a value changed by over 0.2 eV or only one search found the ion.", "check_in_a_second_code": "Psi4 1.11 repeated ωB97M-V's single points for 56 small molecules drawn at random, from its own first guess and with no search for the electronic state. Of 99 adiabatic ionisation energies and affinities, 88 agree within 0.02 eV (about 0.2% of an ionisation energy, or 1% of an affinity), and 9 differ by over 0.1 eV. In 8 of those Psi4's total energies are the higher, as they would be if it stopped in a higher state. The median difference is 0.3 meV. ", "ionisation": {"vertical_ionisation_energy": {"eV": {"ωB97M-V": 10.28, "PBE0-D3(BJ)": 10.05, "r²SCAN-D4": 9.94, "B2GP-PLYP-D3(BJ)": 10.23, "CCSD(T)": 10.38}, "agreement": "They agree on its sign, and span 0.44 eV (4% of ωB97M-V's).", "of_which_eV": {"spin–orbit": 0.0}}, "adiabatic_ionisation_energy": {"eV": {"ωB97M-V": 8.75, "PBE0-D3(BJ)": 8.57, "r²SCAN-D4": 8.54, "B2GP-PLYP-D3(BJ)": 8.71, "CCSD(T)": 8.84}, "agreement": "They agree on its sign, and span 0.30 eV (3% of ωB97M-V's).", "of_which_eV": {"zero-point": -0.08, "spin–orbit": 0.0}}, "the_ion's_relaxation_from_the_neutral's_structure_in_ωB97M-V_eV": -1.45, "the_orbital_that_is_emptied_in_ωB97M-V": {"percent_on": {"H 1s": 54, "B 2p": 39, "beyond the free atoms' filled and partly filled shells": 5}, "rms_radius_Å": 1.5, "without_that_electron_it_is_a": "doublet"}}, "attachment": {"notes": ["At the neutral's structure, BH3(NMe3)⁻ isn't bound in these calculations, so no vertical affinity is given.", "No form of BH3(NMe3)⁻ was found that holds its electron and lies less than 1 eV above BH3(NMe3), in ωB97X-D3(BJ) and without zero-point energy.", "With its dipole of 5.0 D in ωB97M-V, the neutral may hold an electron very weakly at its own structure, farther out than these bases reach."]}, "breaking": {"a_threshold_is": "The least energy that an electron has to bring, for two parts at rest in their lowest forms. An ion can appear later than that, since no barrier or rate of breaking is calculated, and attachment happens only at the molecule's resonances, which aren't calculated either. A negative threshold means that the step gives out energy. To break a bond into neutrals or an ion pair, an electron usually has to excite the molecule first, which can take several eV more than the energy given. Only the breaks that are listed were calculated, and another, such as one within a ligand or the loss of H2 or HX, may need less.", "breaks": [{"parts": [{"species": "BH2(NMe3)", "name": "dihydrido(trimethylamine)boron", "spins": {"BH2(NMe3)": "doublet", "BH2(NMe3)⁺": "singlet"}, "in_ωB97M-V_eV": {"adiabatic ionisation energy": 5.05}, "notes": ["No form of BH2(NMe3)⁻ was found that holds its electron and lies less than 1 eV above BH2(NMe3), in ωB97X-D3(BJ) and without zero-point energy."]}, {"species": "H", "name": "hydrogen atom", "spins": {"H": "doublet", "H⁺": "singlet", "H⁻": "singlet"}, "in_ωB97M-V_eV": {"adiabatic ionisation energy": 13.45, "adiabatic electron affinity": 0.76}}], "thresholds": [{"bond dissociation energy at 0 K": "BH3(NMe3) → BH2(NMe3) + H", "eV": {"ωB97M-V": 4.39, "PBE0-D3(BJ)": 4.15, "r²SCAN-D4": 4.11, "B2GP-PLYP-D3(BJ)": 4.26, "CCSD(T)": 4.34}, "agreement": "They agree on its sign, and span 0.28 eV (6% of ωB97M-V's).", "of_which_eV": {"zero-point": -0.31, "spin–orbit": 0.0}}, {"dissociative ionisation": "e⁻ + BH3(NMe3) → BH2(NMe3)⁺ + H + 2 e⁻", "eV": {"ωB97M-V": 9.44, "PBE0-D3(BJ)": 9.41, "r²SCAN-D4": 9.47, "B2GP-PLYP-D3(BJ)": 9.31, "CCSD(T)": 9.47}, "agreement": "They agree on its sign, and span 0.16 eV (2% of ωB97M-V's).", "of_which_eV": {"zero-point": -0.27, "spin–orbit": 0.0}, "dissociation_energy_of_BH3(NMe3)⁺_into_these_in_ωB97M-V_eV": 0.69}, {"dissociative ionisation": "e⁻ + BH3(NMe3) → BH2(NMe3) + H⁺ + 2 e⁻", "eV": {"ωB97M-V": 17.84, "PBE0-D3(BJ)": 17.79, "r²SCAN-D4": 17.72, "B2GP-PLYP-D3(BJ)": 17.84, "CCSD(T)": 17.94}, "agreement": "They agree on its sign, and span 0.22 eV (1% of ωB97M-V's).", "of_which_eV": {"zero-point": -0.31, "spin–orbit": 0.0}, "dissociation_energy_of_BH3(NMe3)⁺_into_these_in_ωB97M-V_eV": 9.09}, {"dissociative attachment": "e⁻ + BH3(NMe3) → BH2(NMe3) + H⁻", "eV": {"ωB97M-V": 3.63, "PBE0-D3(BJ)": 3.57, "r²SCAN-D4": 3.43, "B2GP-PLYP-D3(BJ)": 3.76, "CCSD(T)": 3.61}, "agreement": "They agree on its sign, and span 0.33 eV (9% of ωB97M-V's).", "of_which_eV": {"zero-point": -0.31, "spin–orbit": 0.0}}, {"ion pair": "e⁻ + BH3(NMe3) → BH2(NMe3)⁺ + H⁻ + e⁻", "eV": {"ωB97M-V": 8.68, "PBE0-D3(BJ)": 8.82, "r²SCAN-D4": 8.79, "B2GP-PLYP-D3(BJ)": 8.8, "CCSD(T)": 8.75}, "agreement": "They agree on its sign, and span 0.14 eV (2% of ωB97M-V's).", "of_which_eV": {"zero-point": -0.27, "spin–orbit": 0.0}}]}, {"parts": [{"species": "BH3", "name": "borane", "spins": {"BH3": "singlet", "BH3⁺": "doublet"}, "in_ωB97M-V_eV": {"adiabatic ionisation energy": 11.87}, "notes": ["No form of BH3⁻ was found that holds its electron and lies less than 1 eV above BH3, in ωB97X-D3(BJ) and without zero-point energy."]}, {"species": "NMe3", "name": "trimethylamine", "spins": {"NMe3": "singlet", "NMe3⁺": "doublet"}, "in_ωB97M-V_eV": {"adiabatic ionisation energy": 7.72}, "notes": ["No form of NMe3⁻ was found that holds its electron and lies less than 1 eV above NMe3, in ωB97X-D3(BJ) and without zero-point energy."]}], "thresholds": [{"bond dissociation energy at 0 K": "BH3(NMe3) → BH3 + NMe3", "eV": {"ωB97M-V": 1.52, "PBE0-D3(BJ)": 1.59, "r²SCAN-D4": 1.57, "B2GP-PLYP-D3(BJ)": 1.48, "CCSD(T)": 1.58}, "agreement": "They agree on its sign, and span 0.11 eV (7% of ωB97M-V's).", "of_which_eV": {"zero-point": -0.23, "spin–orbit": 0.0}}, {"dissociative ionisation": "e⁻ + BH3(NMe3) → BH3⁺ + NMe3 + 2 e⁻", "eV": {"ωB97M-V": 13.39, "PBE0-D3(BJ)": 13.34, "r²SCAN-D4": 13.28, "B2GP-PLYP-D3(BJ)": 13.33, "CCSD(T)": 13.56}, "agreement": "They agree on its sign, and span 0.28 eV (2% of ωB97M-V's).", "of_which_eV": {"zero-point": -0.36, "spin–orbit": 0.0}, "dissociation_energy_of_BH3(NMe3)⁺_into_these_in_ωB97M-V_eV": 4.64}, {"dissociative ionisation": "e⁻ + BH3(NMe3) → BH3 + NMe3⁺ + 2 e⁻", "eV": {"ωB97M-V": 9.25, "PBE0-D3(BJ)": 9.15, "r²SCAN-D4": 9.04, "B2GP-PLYP-D3(BJ)": 9.18, "CCSD(T)": 9.39}, "agreement": "They agree on its sign, and span 0.35 eV (4% of ωB97M-V's).", "of_which_eV": {"zero-point": -0.28, "spin–orbit": 0.0}, "dissociation_energy_of_BH3(NMe3)⁺_into_these_in_ωB97M-V_eV": 0.5}]}], "notes": ["In ωB97M-V the lowest dissociative ionisation here is e⁻ + BH3(NMe3) → BH3 + NMe3⁺ + 2 e⁻, at 9.25 eV. It's the lowest in the other methods too."]}, "structures": [{"species": "BH3(NMe3)", "spin": "singlet", "in_ωB97X-D3(BJ)": {"parts": [{"part": "B", "count": 1, "Hirshfeld_charge_e": -0.1}, {"part": "H", "count": 3, "distances_Å": {"B–H": 1.218}, "Hirshfeld_charge_e": -0.11}, {"part": "NMe3", "count": 1, "distances_Å": {"B–N": 1.644}, "Hirshfeld_charge_e": 0.41}], "angles_degrees": {"H–B–H": [113], "H–B–N": [106]}, "zero_point_energy_eV": 4.243, "atoms_Å": "B 0.000 0.000 0.000; H -1.204 -0.077 -0.171; H 0.405 -0.731 0.886; H 0.637 -0.105 -1.033; C 1.720 1.719 0.769; N 0.272 1.531 0.533; C -0.467 1.752 1.794; C -0.191 2.496 -0.487; H 2.053 0.986 1.515; H 2.257 1.536 -0.170; H 1.923 2.742 1.127; H -0.126 1.019 2.535; H -0.296 2.775 2.167; H -1.536 1.592 1.607; H -0.016 3.530 -0.147; H 0.353 2.310 -1.421; H -1.261 2.334 -0.665"}}, {"species": "BH3(NMe3)⁺", "spin": "doublet", "⟨S²⟩_in_ωB97M-V": 0.75, "starts_relaxed": {"by the learned potential": 20, "by DFT": 2}, "in_ωB97X-D3(BJ)": {"parts": [{"part": "B", "count": 1, "Hirshfeld_charge_e": 0.14, "Hirshfeld_spin": 0.44}, {"part": "H", "count": 2, "distances_Å": {"B–H": 1.278}, "Hirshfeld_charge_e": 0.1, "Hirshfeld_spin": 0.23}, {"part": "H", "count": 1, "distances_Å": {"B–H": 1.183}, "Hirshfeld_charge_e": -0.03, "Hirshfeld_spin": 0.02}, {"part": "NMe3", "count": 1, "distances_Å": {"B–N": 1.54}, "Hirshfeld_charge_e": 0.69, "Hirshfeld_spin": 0.09}], "angles_degrees": {"H–B–H": [55, 118], "H–B–N": [114, 120]}, "zero_point_energy_eV": 4.165, "atoms_Å": "B 0.000 0.000 0.000; H -1.007 -0.205 -0.759; H 0.328 -0.860 0.744; H 0.073 -0.222 -1.256; C 1.672 1.688 0.639; N 0.205 1.475 0.392; C -0.554 1.724 1.666; C -0.269 2.421 -0.666; H 2.008 0.997 1.422; H 2.224 1.495 -0.290; H 1.830 2.728 0.959; H -0.193 1.034 2.438; H -0.386 2.764 1.980; H -1.623 1.556 1.486; H -0.097 3.453 -0.332; H 0.292 2.237 -1.592; H -1.341 2.263 -0.838"}}], "run_times": ["ωB97X-D3(BJ) relaxations of a neutral species, with its vibrations, and its single points in four functionals and with spin–orbit coupling, and its ions at that structure, its Hartree–Fock orbitals and its dipole in small fields, in PySCF, 5 runs (1 to 17 atoms): 6 to 619 s each on 4 vCPUs (AMD EPYC).", "CCSD(T) in a quadruple-zeta basis, in PySCF, 8 runs (13 to 17 atoms): 136 to 854 s each on 8 vCPUs (AMD EPYC, Intel Xeon).", "search over the ions' shapes, conformers and spins, with the learned potential OrbMol-v2, 4 runs (4 to 17 atoms): 21 to 80 s each on 4 vCPUs (AMD EPYC, Intel Xeon).", "ωB97X-D3(BJ) relaxations of a cation, with its vibrations, and its single points in four functionals and with spin–orbit coupling, in PySCF, 5 runs (1 to 17 atoms): 4 to 580 s each on 4 vCPUs (AMD EPYC, Intel Xeon).", "ωB97X-D3(BJ) relaxations of an anion, in PySCF, 4 runs (4 to 17 atoms): 20 to 376 s each on 4 vCPUs (AMD EPYC).", "search over shapes, conformers and spins, with the learned potential OrbMol-v2 (16 atoms): 42 s on 4 vCPUs (AMD EPYC).", "CCSD(T) in a quadruple-zeta basis, in PySCF, 5 runs (1 to 4 atoms): 4 to 9 s each on 4 vCPUs (AMD EPYC).", "ωB97X-D3(BJ) relaxations of an anion, with its vibrations, and its single points in four functionals and with spin–orbit coupling, in PySCF (1 atoms): 4 s on 4 vCPUs (AMD EPYC)."]}